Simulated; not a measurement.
{"formula": "AgMn(SeO4)2", "space_group": "P-1", "property": "band gap", "method": {"name": "HSE06, without phonons or spin–orbit coupling", "program": "dft", "known_error": "In our tests on 44 magnetic insulators of 3d metals, HSE06 missed the measured gap, mostly an edge of absorption, by 0.7 eV on average, and was usually too wide."}, "notes": ["Whether the gap is direct is judged in the zone of the magnetic cell, which is twice as large as the crystal's primitive cell and folds its bands.", "Excitations within a partly filled d shell can absorb light far below this gap.", "The remaining notes are on the crystal's structure and ground state.", "r²SCAN can choose the wrong magnetic order, or give one to a crystal that really has none."], "values": {"band_gap_eV": 3.01, "gap_type": "indirect", "least_direct_gap_eV": 3.04}, "structure": {"cell": {"a": 4.806, "b": 4.879, "c": 7.811, "alpha": 75.79, "beta": 73.01, "gamma": 62.22}, "sites": [["Ag", "1a", 0, 0, 0], ["Mn", "1h", 0.5, 0.5, 0.5], ["Se", "2i", 0.2299, 0.2437, 0.2639], ["O", "2i", 0.1191, 0.4701, 0.6538], ["O", "2i", 0.2207, 0.9021, 0.3282], ["O", "2i", 0.3061, 0.3191, 0.0458], ["O", "2i", 0.4782, 0.7564, 0.6601]], "relaxed_in": "r²SCAN", "starting_structure": "a calculated one from the Alexandria database"}, "ground_state": {"method": "r²SCAN", "program": "dft", "energy_above_hull_meV_per_atom": 94, "band_gap_eV": 1.16, "magnetic_order": "antiferromagnetic"}, "notes_on_the_results": {"notes": ["The remaining notes are on the crystal's structure and ground state.", "The crystal's relaxation began in space group R-3 with 12 atoms in the primitive cell, and didn't keep that symmetry."]}, "run_times": {"this_property": ["HSE06 single point with band energies (24 atoms, 30 k-points, bands at 6 k-points, spin-polarised): 64 s on 16 vCPUs (AMD EPYC)."]}}